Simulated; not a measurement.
{"defect": "As in place of Ga (an antisite)", "place": "8.1 Å into the In₀.₅Ga₀.₅As from interface 1, the (001) interface of In₀.₅Ga₀.₅As under InP", "stack": "In₀.₅Ga₀.₅As on InP(001)", "series": ["As on the Ga site of In₀.₅Ga₀.₅As in a stack of In₀.₅Ga₀.₅As on InP(001), by its depth at interface 1, the (001) interface of In₀.₅Ga₀.₅As under InP"], "model": "The clean cell has 192 atoms and is 11.8 × 11.8 Å in the plane. It repeats 19 Å of In₀.₅Ga₀.₅As and 16 Å of InP, with no vacuum. The cell is a coherent (001) superlattice of 19 Å of In₀.₅Ga₀.₅As and 16 Å of InP, with InP's r²SCAN lattice constant in the plane (a = 5.907 Å). The In₀.₅Ga₀.₅As is stretched by 0.3%. An alloy is ordered, so that each site's four neighbours have their sublattice's mean composition, and its band edges differ somewhat from a random one's. Both interfaces have In–As bonds. It was built from the ideal lattices, and r²SCAN relaxed its atoms and its period.", "method": "Plane-wave PAW DFT in our DFT code, with waves that fade out about a cutoff of 510 eV and end at 561, the one k-point (¼, ¼, ¼) and 0.01 eV of Gaussian smearing. The meta-GGA r²SCAN and the screened hybrid HSE06 each relaxed all the atoms, at a fixed lattice. The learned potential PET-MAD, which knows no charge, relaxed 46 starts near this site and proposed 16 forms. Rough neutral single points, and then the relaxed states' orbitals, suggested which charges could be stable with the Fermi level between about -0.2 and 1.2 eV on HSE06's scale below. No charge past ±4 was tried, nor past ±2 in a cell that differs from the clean one only by an O atom or an added H. r²SCAN relaxed the likeliest forms, and some that were built by rule, with the charge +2, +1, 0, −1 or −2. In each charge that it held, it also relaxed any new form among the lowest two that another learned potential found from those forms and 32 or more distortions. That search had two rounds, whose starts and forms are counted together, repeats included. The second had more and other distortions, and handed up to twice as many forms to r²SCAN. HSE06 relaxed the lowest of them and further starts, with the charge +2, +1, 0, −1 or −2. Each charge's lowest state was then solved again, in every functional, with a free spin and a search for lower electronic states. A charge counts only if it stays at the defect. Its periodic images are removed by this study's own solution of Komsa and Pasquarello's model, with a Gaussian charge and a fitted dipole between layers of calculated permittivity, lined up at the far atoms. As a check, HSE06 relaxed each state again in a cell of twice the area, without that search. A layer's band edges are calculated apart, in the same functional on a k-mesh, and lined up by the potential at its inner atoms. They are the bulk material's, and lack a thin layer's confinement, though a monolayer's are those of the lone sheet. A crystal's have r²SCAN's shift from spin–orbit coupling, which nothing else has, and a glass's lie in the tails of its bands. No energy has vibrations or temperature.", "known_errors": "Against 10 measured levels of dangling bonds at Si and SiC under SiO₂, HSE06 was 0.58 eV off on average (28% of the gap). That failed our check, as it did no better between like cases than predicting no change. On Si its +1/0 levels were on average 0.31 eV too low (28%), and its 0/−1 levels 0.13 eV too high (12%). On SiC those of a C adatom over a second-layer C, which may not be the measured centre, were 2.01 eV too high (62%). Against 46 measured levels of main-group defects in bulk crystals, placed in the middle of such stacks' channels, HSE06 gave a value for 43, and was 0.13 eV off on average (7% of the gap). That missed our marks, but beat predicting no change between like cases. Against 24 measured levels of transition metals placed likewise, HSE06 was 0.18 eV off on average (13% of the gap). That passed our check. Against 7 measured valence offsets of heterojunctions, HSE06 was 0.12 eV off on average (23% of their size). That missed our marks, but beat predicting no change between like cases. HSE06's isotropic hyperfine couplings were a median of 22% from 9 measured ones. That missed our marks, but beat predicting no change between like cases. This stack's HSE06 barrier for holes from In₀.₅Ga₀.₅As into InP, as a mean over its interfaces, is 0.11 eV (33%) over the median of 3 laboratories' measurements. A 4×4 k-mesh moved r²SCAN's formation energies of seven defects by up to 0.03 eV (about 1%) in a stack on Si that is 12 Å wide, and a Si vacancy's by 0.18 eV (about 5%) in one of 11 Å. The search for forms had one round unless the method says two, and it can miss a lower one, above all in a glass. After one round, a harder search put some charge over 0.1 eV lower in r²SCAN in 18 of 70 random defects, by 0.55 eV on average (19% of those formation energies) and up to 1.3. After two, a third round did so in 8 of 50 others, by 0.47 eV on average (23% of those formation energies) and up to 1.0. A state with fewer than two unpaired electrons had our DFT code's light search for lower electronic states, and its standard one lowered none of 180 such states. In 139 defects, VASP's r²SCAN levels on the same structures differed by 0.02 eV on average (0.8% of the first layer's HSE06 gap).", "conventions": "Edges, levels and orbitals count from each functional's own valence edge of In₀.₅Ga₀.₅As, where that layer comes nearest to the defect. A formation energy has the Fermi level there, and exchanges atoms with grey As and α-Ga. A solid element has its r²SCAN structure, with rVV10 for As, a dense k-mesh, and no spin unless it's Cr, Mn, Fe, Co or Ni. A hybrid's energy for a metal is a doubtful zero, as the program often warned there of an unstable state, and its search lowered Co and Ni by 0.1 to 0.3 eV an atom. Atoms keep their numbers in the clean stack. The near atoms' places count from the defect's centre, with z across the layers. Each is at its periodic image nearest that, so a bond may cross the cell's edge. An IAO charge is an atom's charge in our DFT code's intrinsic atomic orbitals. A distortion includes any shift of whole layers against each other, which so small a cell can exaggerate.", "the_site_in_the_clean_stack_in_HSE06": {"atoms": [{"atom": "Ga63", "bonds_angstrom": ["As 2.488", "As 2.488", "As 2.488", "As 2.489"], "bond_angles_degrees": [107.2, 107.4, 107.4, 108.1, 113.4, 113.4], "iao_charge": 0.11}]}, "band_edges_eV": {"HSE06": {"In₀.₅Ga₀.₅As": {"valence": 0.0, "conduction": 0.51}, "InP": {"valence": -0.47, "conduction": 0.86}}, "HISS": {"In₀.₅Ga₀.₅As": {"valence": 0.0, "conduction": 0.83}, "InP": {"valence": -0.5, "conduction": 1.2}}, "TASK": {"In₀.₅Ga₀.₅As": {"valence": 0.0, "conduction": 0.82}, "InP": {"valence": -0.47, "conduction": 1.31}}, "r²SCAN": {"In₀.₅Ga₀.₅As": {"valence": 0.0, "conduction": 0.19}, "InP": {"valence": -0.42, "conduction": 0.58}}, "G₀W₀ from HSE06, in the bulk crystal, on HSE06's scale, with no like correction to the defect's levels": {"known_error": "G₀W₀'s edges aren't shown to be better than the hybrids'. It has no vertex terms or vibrations, its gap of Si is 1.41 eV, or 26% over the 1.12 measured at room temperature, and a start from r²SCAN made seven crystals' gaps 6 to 15% narrower.", "In₀.₅Ga₀.₅As": {"valence": -0.54, "conduction": 0.13}, "InP": {"valence": -1.03, "conduction": 0.44}}}, "lowest held charges as the Fermi level rises through the gap of In₀.₅Ga₀.₅As": {"HSE06": ["+2", "+1", "0"], "HISS": ["+2", "+1", "0"], "TASK": ["+2", "+1", "0"], "r²SCAN": ["+1"]}, "charge_transition_levels": [{"charges": "+2/+1", "eV": {"HSE06": 0.17, "HISS": 0.32, "TASK": 0.11, "r²SCAN": -0.06}, "against In₀.₅Ga₀.₅As": {"in the gap": ["HSE06", "HISS", "TASK"], "under the valence edge": ["r²SCAN"]}, "in_HSE06": {"both_charges_can_be_the_lowest": true, "mass_weighted_distortion_angstrom_root_u": 2.1, "from the edges of In₀.₅Ga₀.₅As, eV": {"over_valence": 0.17, "under_conduction": 0.34}, "from the edges of InP, eV": {"over_valence": 0.64, "under_conduction": 0.68}, "at the fixed atoms of charge +2": {"vertical_level_eV": 0.34, "relaxation_energy_eV": 0.17}, "at the fixed atoms of charge +1": {"vertical_level_eV": 0.01, "relaxation_energy_eV": 0.16}, "eV in a cell of twice the area": 0.18}}, {"charges": "+1/0", "eV": {"HSE06": 0.46, "HISS": 0.63, "TASK": 0.43, "r²SCAN": 0.23}, "against In₀.₅Ga₀.₅As": {"in the gap": ["HSE06", "HISS", "TASK"], "over the conduction edge": ["r²SCAN"]}, "in_HSE06": {"both_charges_can_be_the_lowest": true, "mass_weighted_distortion_angstrom_root_u": 1.9, "from the edges of In₀.₅Ga₀.₅As, eV": {"over_valence": 0.46, "under_conduction": 0.06}, "from the edges of InP, eV": {"over_valence": 0.92, "under_conduction": 0.4}, "at the fixed atoms of charge +1": {"vertical_level_eV": 0.58, "relaxation_energy_eV": 0.13}, "at the fixed atoms of charge 0": {"vertical_level_eV": 0.34, "relaxation_energy_eV": 0.12}, "eV in a cell of twice the area": 0.49}}], "U = E(q+1) + E(q−1) − 2E(q), in eV, by q": {"+1": {"HSE06": 0.28, "HISS": 0.32, "TASK": 0.32, "r²SCAN": 0.3}, "0": {"r²SCAN": 0.88}}, "charge_states": [{"charge": "+2", "formation_energy_eV": {"HSE06": 1.63, "HISS": 1.53, "r²SCAN": 1.99}, "in_HSE06": {"net_spin_moment_mu_B": 0, "atoms": [{"atom": "As193", "bonds_angstrom": {"As51": 2.489, "As71": 2.489, "As68": 2.489, "As56": 2.489}, "bond_angles_degrees": [107.6, 107.7, 107.9, 108.0, 112.9, 112.9], "iao_charge": 0.33}], "new_bonds_angstrom": {"As51–As193": 2.49, "As56–As193": 2.49, "As68–As193": 2.49, "As71–As193": 2.49}, "largest_move_of_a_host_atom_angstrom": {"within 5 Å": 0.08, "beyond": 0.04}, "localised_orbitals": [{"eV": 0.32, "spin": "both", "filling": 0.0, "share_on_the_near_atoms": 0.71, "largest_shares": {"As56": 0.12, "As51": 0.12, "As193": 0.11, "As68": 0.1}}], "included_correction_for_periodic_images_eV": 0.1, "near_atoms_angstrom": {"As193": [0.0, 0.0, 0.02], "As56": [1.37, -1.47, -1.45], "As51": [-1.37, 1.47, -1.45], "As71": [1.38, 1.46, 1.48], "As68": [-1.38, -1.46, 1.49], "In41": [2.98, 0.06, -2.95], "Ga80": [0.06, -2.97, 2.96], "Ga48": [-0.07, -2.97, -2.96], "In43": [-2.98, -0.06, -2.95], "Ga79": [-0.07, 2.98, 2.96], "Ga47": [0.07, 2.97, -2.96], "In58": [2.98, -2.97, 0.07], "In59": [-2.98, 2.97, 0.07], "In57": [2.98, 2.98, -0.03], "In60": [-2.99, -2.98, -0.03], "In73": [2.98, -0.06, 3.02], "In75": [-2.98, 0.06, 3.02]}}, "change of HSE06's formation energy in a cell of twice the area, eV": 0.01}, {"charge": "+1", "formation_energy_eV": {"HSE06": 1.8, "HISS": 1.84, "r²SCAN": 1.93}, "in_HSE06": {"net_spin_moment_mu_B": 1, "atoms": [{"atom": "As193", "bonds_angstrom": {"As68": 2.545, "As71": 2.546, "As51": 2.577, "As56": 2.578}, "bond_angles_degrees": [106.3, 107.4, 107.4, 108.7, 113.6, 113.7], "iao_charge": 0.25}], "new_bonds_angstrom": {"As51–As193": 2.58, "As56–As193": 2.58, "As68–As193": 2.55, "As71–As193": 2.55}, "largest_move_of_a_host_atom_angstrom": {"within 5 Å": 0.09, "beyond": 0.03}, "hirshfeld_spins": {"As51": 0.16, "As56": 0.16, "As71": 0.12, "As68": 0.12}, "hyperfine_couplings_MHz": [{"atom": "As193", "isotope": "As-75", "isotropic": 2596.2, "principal_values": [2585.8, 2598.8, 2603.9]}, {"atom": "As56", "isotope": "As-75", "isotropic": 237.1, "principal_values": [178.8, 180.6, 351.8]}, {"atom": "As51", "isotope": "As-75", "isotropic": 235.3, "principal_values": [177.3, 179.1, 349.3]}, {"atom": "As71", "isotope": "As-75", "isotropic": 111.9, "principal_values": [67.5, 69.5, 198.7]}], "localised_orbitals": [{"eV": 0.02, "spin": "up", "filling": 1.0, "share_on_the_near_atoms": 0.72, "largest_shares": {"As51": 0.14, "As56": 0.14, "As193": 0.1, "As71": 0.1}}, {"eV": 0.57, "spin": "down", "filling": 0.0, "share_on_the_near_atoms": 0.7, "largest_shares": {"As51": 0.13, "As56": 0.13, "As71": 0.1, "As193": 0.1}}], "included_correction_for_periodic_images_eV": 0.02, "near_atoms_angstrom": {"As193": [0.0, 0.0, 0.01], "As71": [1.39, 1.49, 1.53], "As68": [-1.39, -1.49, 1.53], "As51": [-1.42, 1.54, -1.5], "As56": [1.41, -1.55, -1.5], "In41": [2.97, 0.02, -2.94], "In43": [-2.97, -0.03, -2.94], "In57": [2.96, 2.96, -0.01], "In60": [-2.97, -2.97, -0.01], "Ga79": [-0.04, 2.98, 2.96], "Ga80": [0.04, -2.98, 2.96], "Ga47": [0.02, 2.98, -2.97], "Ga48": [-0.03, -2.99, -2.97], "In59": [-2.99, 2.98, 0.05], "In58": [2.98, -2.99, 0.05], "In73": [2.97, -0.04, 3.02], "In75": [-2.98, 0.04, 3.02]}}, "change of HSE06's formation energy in a cell of twice the area, eV": 0.02}, {"charge": "0", "formation_energy_eV": {"HSE06": 2.26, "HISS": 2.48, "r²SCAN": 2.16}, "in_HSE06": {"net_spin_moment_mu_B": 0, "atoms": [{"atom": "As193", "bonds_angstrom": {"As68": 2.587, "As71": 2.588, "As51": 2.638, "As56": 2.64}, "bond_angles_degrees": [104.9, 106.8, 106.9, 109.4, 114.4, 114.7], "iao_charge": 0.21}], "new_bonds_angstrom": {"As51–As193": 2.64, "As56–As193": 2.64, "As68–As193": 2.59, "As71–As193": 2.59}, "largest_move_of_a_host_atom_angstrom": {"within 5 Å": 0.16, "beyond": 0.06}, "localised_orbitals": [{"eV": 0.35, "spin": "both", "filling": 1.0, "share_on_the_near_atoms": 0.71, "largest_shares": {"As56": 0.14, "As51": 0.14, "As71": 0.1, "As68": 0.1}}], "included_correction_for_periodic_images_eV": 0.0, "near_atoms_angstrom": {"As193": [0.0, 0.0, 0.0], "As68": [-1.39, -1.51, 1.58], "As71": [1.39, 1.51, 1.58], "As51": [-1.44, 1.6, -1.52], "As56": [1.44, -1.61, -1.53], "In41": [2.96, -0.02, -2.94], "In57": [2.95, 2.95, 0.02], "In43": [-2.96, 0.01, -2.94], "In60": [-2.95, -2.95, 0.02], "Ga80": [0.02, -2.99, 2.97], "Ga79": [-0.02, 3.0, 2.98], "Ga47": [-0.01, 3.0, -2.98], "In58": [2.99, -3.0, 0.03], "In73": [2.97, -0.02, 3.01], "In59": [-2.99, 2.99, 0.03], "In75": [-2.97, 0.02, 3.01], "Ga48": [0.01, -3.0, -2.98]}}, "change of HSE06's formation energy in a cell of twice the area, eV": 0.04, "higher_forms_without_the_electronic_search": {"r²SCAN": [{"eV_higher": 0.39, "net_spin_moment_mu_B": 0, "new_bonds_angstrom": {"As51–As193": 2.51, "As56–As193": 2.46, "As68–As193": 2.49}}]}}], "HSE06's levels beyond that range, without the electronic search, eV": {"0/−1": 1.38, "0/−2": 1.4}, "agreement_of_the_functionals": {"formation_energies_of_one_sign": "3 of 3"}, "run_times": ["r²SCAN relaxation in our DFT code, 15 runs (192 atoms): 85 to 1,179 s each on 16 vCPUs (AMD EPYC, Intel Xeon).", "search of the defect's forms with the learned potential PET-MAD, 2 runs (192 atoms): 76 to 117 s each on 16 vCPUs (AMD EPYC).", "r²SCAN single point with a search for lower states in our DFT code, 6 runs (192 atoms): 127 to 348 s each on 32 vCPUs (AMD EPYC).", "r²SCAN rough single points on the proposed forms in our DFT code, 2 runs (192 atoms): 584 to 1,051 s each on 16 vCPUs (AMD EPYC, Intel Xeon).", "r²SCAN relaxation in our DFT code, 11 runs (192 atoms): 159 to 969 s each on 32 vCPUs (AMD EPYC, AMD EPYC 9755, Intel Xeon).", "relaxations with a learned potential, and not DFT, 10 runs (192 atoms): 3 to 8 s each on one shared H100.", "HSE06 relaxation in our DFT code, 6 runs (192 atoms): 252 to 1,195 s each on 32 vCPUs (AMD EPYC, AMD EPYC 9755).", "HSE06 single point with a search for lower states in our DFT code (192 atoms): 58 s on one H200.", "HSE06 single point with a search for lower states in our DFT code, 7 runs (192 atoms): 61 to 75 s each on one H100.", "HISS single point with a search for lower states in our DFT code, 4 runs (192 atoms): 74 to 95 s each on one H100.", "TASK single point with a search for lower states in our DFT code, 3 runs (192 atoms): 18 to 23 s each on one H100.", "TASK single point with a search for lower states in our DFT code (192 atoms): 143 s on 32 vCPUs (AMD EPYC).", "HSE06 relaxation in our DFT code, 4 runs (384 atoms): 62 to 119 s each on one H100."]}